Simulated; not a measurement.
{"formula": "Ag6CrSiO8", "space_group": "I4_1/amd", "property": "lattice thermal conductivity", "of": {"temperature_K": 600}, "method": {"name": "the phonons' Boltzmann equation with three-phonon, four-phonon and isotope scattering but none by electrons, and wave-like tunnelling between branches, on forces from r²SCAN", "program": "The DFT code, phono3py 4.13 and FourPhonon 1.3, with our own scripts for the force constants", "known_error": "In our tests near 300 K, some in PBEsol, crystals that were too anharmonic for this method or had imaginary modes came out at 0.3 to 4 times the measured value."}, "notes": ["The crystal is taken as perfectly ordered, and any mixing of its elements on one kind of site, as in a solid solution, would usually lower the conductivity, and greatly if their masses differ widely.", "In r²SCAN the crystal has no gap, or one of under 0.1 eV. Heat that electrons carry, which is most of a good metal's, is left out, and so is their scattering of phonons. In our test, InAs, InSb and black phosphorus, whose calculated gaps are under 0.1 eV, came within 13% of their measured conductivities. Cu, TiC and θ-TaN came within 15% of the lattice's part in published calculations that have that scattering, but W was 4 times as high. Al was about 2 to 3.5 times as high as published even without it. TiN, HfN, TaC and NbC, which were checked for their high values, were 4 to 9 times as high as published lattice parts.", "An element's sites are numbered in the order in which the structure lists them.", "The supercells' electrons are smeared by 0.2 eV, which weakens any anomaly that comes from the Fermi surface.", "Wavevectors q are in the reciprocal axes of the conventional cell."], "caution": "Some of these results are doubtful; see the notes after them.", "values": {"conductivity_W_per_m_K": null}, "structure": {"origin_choice": 2, "cell": {"a": 6.952, "c": 18.215}, "sites": [["Ag", "8e", 0, 0.25, 0.1386], ["Ag", "16f", 0.2927, 0, 0], ["Cr", "4a", 0, 0.75, 0.125], ["Si", "4b", 0, 0.25, 0.375], ["O", "16h", 0, 0.0544, 0.9261], ["O", "16h", 0, 0.0562, 0.3234]], "relaxed_in": "r²SCAN", "starting_structure": "a calculated one from the Materials Project"}, "ground_state": {"method": "r²SCAN", "program": "dft", "energy_above_hull_meV_per_atom": 0, "magnetic_order": "none"}, "notes_on_the_results": {"notes": ["The conductivity isn't settled, since at 600 K the calculated widths of its phonons are on average 14.3% of their frequencies, and we trust this perturbation theory only up to 8%. Without four-phonon scattering, whose calculated rates are unsure once they are so high, the mean width would be 7.3%. The fitted force constants give no imaginary phonon.", "The solution itself came to 0.81 W/(m K), as a mean over directions. That and the figures below may be far off, and count as no values. In our tests, crystals that were too anharmonic mostly came out at 0.4 to 0.9 times their measured conductivities, but CuI at 4 times. The force constants were fitted to the forces in 46 randomly displaced supercells, without the long-range forces of Born charges, which need a gap.", "By direction, the solution came to 0.79 W/(m K) in the plane of a and b, and 0.86 along c.", "The heat capacity is 2.79 MJ/(m³ K). In displacements as large as classical thermal motion's, the cubic forces are 23% of the harmonic ones. The strongest bonds set that figure, which says little of a loosely held atom. Over all the modes, most of which carry little heat, the phonons' widths are on average 14.3% of their frequencies, and would be 7.3% without four-phonon scattering. Four-phonon collisions make 32% of the scattering of those that carry the heat.", "Half of the heat is carried by phonons below 37 cm⁻¹, and nine tenths below 284, in a spectrum that reaches 920 and whose widest gap runs from 507 to 799. Half is carried by free paths of over 3.6 nm, in modes that hold 0.76% of the heat capacity. Half is carried by phonons that are faster than 1.7 km/s, and half by those that live longer than 1.9 ps. These medians follow whichever modes still carry the heat, so more scattering can raise them.", "By frequency, in steps of 50 cm⁻¹ from zero, the shares of the heat are 64, 11, 8, 2, 1, 6 and 4%, with 4% above 350. By branch, counted from the lowest at each wavevector, the first 6 carry 29, 20, 9, 5, 3 and 1%, and the other 90 together 33%.", "These are the 8 modes with the largest shares of the heat on this mesh of 150 wavevectors, each with its number of equivalent wavevectors, its frequency, speed and lifetime, and their joint share: branch 1 at q = (1/5, 0, 0), ×4, 20 cm⁻¹, 2.0 km/s, 13 ps, 9.1%; branch 2 at q = (1/5, 0, 1/3), ×8, 23 cm⁻¹, 1.9 km/s, 5.2 ps, 5.4%; branch 1 at q = (1/5, 0, 1/3), ×8, 20 cm⁻¹, 1.7 km/s, 6.4 ps, 5.2%; branch 3 at q = (0, 0, 1/3), ×2, 26 cm⁻¹, 4.0 km/s, 6.0 ps, 4.6%; branch 3 at q = (1/5, 0, 0), ×4, 36 cm⁻¹, 3.4 km/s, 2.0 ps, 4.1%; branch 4 at q = (1/5, 0, 1/3), ×8, 44 cm⁻¹, 3.2 km/s, 1.2 ps, 3.4%; branch 2 at q = (1/5, 0, 0), ×4, 20 cm⁻¹, 2.0 km/s, 3.3 ps, 2.5%; branch 2 at q = (1/5, 1/5, 1/3), ×8, 28 cm⁻¹, 1.8 km/s, 3.0 ps, 2.4%. The modes nearest Γ also stand for the longer waves that the mesh misses, so their shares, and those of the lowest frequencies, depend on the mesh. The four-phonon rates are sampled at random, so the lifetime and share of a mode that is scattered mostly that way can be far off.", "It would be 24% higher without four-phonon scattering, the same with one isotope of each element, and the same by relaxation times. Tunnelling between modes gives 63% of it, or 0.51 W/(m K), which is left out of the shares of the heat above. Our own correction for the longest sound waves, which phono3py's mesh samples poorly, gives 6% of the conductivity. In grains of 100 nm, whose walls scatter every phonon, it is 0.79 W/(m K), or 98% as much. That includes 0.51 W/(m K) of tunnelling, which was calculated again with the walls' scattering added to the modes' widths. Of the heat in those grains, tunnelling aside, half is carried below 40 cm⁻¹ and nine tenths below 286, and the lowest three branches carry 55%. With tunnelling, the conductivity within such a grain is 0.76 W/(m K) along a, 0.76 along b and 0.84 along c. Tunnelling isn't calculated again for the mean values without four-phonon scattering and with one isotope of each element, but is held at 0.51 W/(m K).", "By the fitted force constants, the lowest optical mode at Γ is 37 cm⁻¹, moving the atoms mostly perpendicular to c, with 87% of its kinetic energy on Ag (87% on Ag2) and 13% on O; and the lowest mode of the waves that double the cell, at the zone-boundary point q = (0, 0, 1), is 31 cm⁻¹, moving the atoms mostly perpendicular to c, with 74% of its kinetic energy on Ag (41% on Ag2 and 32% on Ag1) and 19% on O. Under 40 cm⁻¹ the fit can be off by tens of cm⁻¹, and can hide a weak instability. A mode can be low because its atoms are heavy, so these shares needn't show which atom is held most loosely.", "At 600 K its phonons are strongly damped. Heat then also shifts their frequencies, which is left out, and can change the value by a third or more.", "A separate calculation of its harmonic spectrum, by frozen waves, found no imaginary mode at its own wavevectors.", "The remaining notes are on the crystal's structure and ground state.", "The ground state's bands, in r²SCAN, touch or overlap only slightly, and that functional can close a real gap."]}, "run_times": {"this_property": ["Drawing of randomly displaced supercells: 3 s on 4 vCPUs (AMD EPYC).", "r²SCAN single point, 50 runs: from 57 s (96 atoms, 18 k-points) to 4.3 min (160 atoms, 18 k-points) on 16 vCPUs (AMD EPYC), summing to 1.7 h.", "phono3py and FourPhonon, phonon Boltzmann transport with three-phonon scattering and randomly sampled four-phonon processes, after a fit of force constants to given forces (32 atoms, 150 three-phonon q-points): 4.7 min on 16 vCPUs (AMD EPYC).", "Together these used 29 vCPU-hours."]}}